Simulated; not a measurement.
{"material": "CuPd(110) on YF₃(010) (β-YF₃ structure)", "family": "metal films on oxides and halides", "design": {"metal": "CuPd(110)", "substrate": "YF3(010)"}, "interface": "CuPd(110) on YF₃(010) (β-YF₃ structure)", "metal_structure": "caesium chloride", "model": "A clean film on a clean face, at 0 K. It is strained to a common cell with at least six of its atoms to a layer, and never to a smaller one or a multiple of that, even where the two lattices match, so it usually meets the face at many different sites. The work of adhesion is the work to part them, or twice the metal's surface energy if that is less. The contact angle follows from it by the Young–Dupré equation.", "method": "r²SCAN+rVV10 with PAW at 450 eV, in the DFT code. The learned potential PET-MAD searched for the face's reconstruction and the film's placing, and DFT relaxed the lowest that it found, with the ceramic's lower half held and the film's outer layers rigid. There is no dipole correction. Each material's crystal and surface energy, and an insulator's band edges, were calculated once beforehand, and aren't among this design's timed runs.", "check_against_measurements": {"summary": "The work of adhesion was compared with published wetting, mostly read at second hand (Harding 1970, Ogino 1973, Li 1992, Gladkikh 2015, and others). Nearly all is of liquid drops, whose works were divided by 0.78, the median ratio of the liquids' measured tensions to the calculated surface energies. On 46 pairs, changes were 0.73 J/m² off, against 0.84 for predicting none, but changes of substrate alone were no better than predicting none, and Fe, Co and Ni on silica came out about 1 J/m² too low. So the least change is supported only for a change of metal. A single contact angle, fitted to all pairs, does better, at 0.60. Pairs that reacted in the laboratory were left out, though some are allowed here, such as Ti on MgO. The angle was not scored, and the height and the barrier are unchecked. Three pairs that were found later, on Y₂O₃ and BaTiO₃, were missed by 0.4 to 0.6 J/m², and leave those figures nearly as they are. Only 16 of the listed crystals were compared, so the rest are unchecked, as are films of Sb, Bi and compounds.", "properties": {"work of adhesion": {"bar": "missed, with an error in a change of 0.73 J/m² where at most 0.45 was allowed, and 73% of signs right where 80% were needed", "least_change_taken_as_resolved": "0.8 J/m²"}}, "failed": {"a work of adhesion's change between two substrates": "an error in a change of 0.68 J/m², against a bar of 0.45 and 0.60 for predicting no change"}}, "warnings": ["The film is perfectly ordered, and none of its elements is let gather at a face. Its contact angle is only formal."], "work_of_adhesion_J_per_m2": 0.47, "work_to_part_J_per_m2": 0.47, "work_to_part_before_sides_relax_J_per_m2": 0.49, "work_to_part_by_PET_MAD_J_per_m2": 0.25, "given_back_as_sides_relax_J_per_m2": {"film": 0.0, "ceramic": 0.01}, "contact_angle_degrees": 139, "metal_surface_energy_J_per_m2": 1.95, "ceramic_surface_energy_mean_of_both_faces_J_per_m2": 0.81, "first_layer_above_highest_ceramic_atom_angstrom": 2.41, "first_layer_to_nearest_ceramic_atom": {"Cu–F": {"least_angstrom": 2.38, "mean_angstrom": 2.92, "film_atoms": 9, "film_atoms_near_the_least": 4, "near_means_within_angstrom": 0.35}, "Cu–Y": {"least_angstrom": 3.74, "mean_angstrom": 3.93, "film_atoms": 9, "film_atoms_near_the_least": 7, "near_means_within_angstrom": 0.35}, "Pd–F": {"least_angstrom": 2.46, "mean_angstrom": 2.92, "film_atoms": 9, "film_atoms_near_the_least": 4, "near_means_within_angstrom": 0.35}, "Pd–Y": {"least_angstrom": 3.7, "mean_angstrom": 3.92, "film_atoms": 9, "film_atoms_near_the_least": 7, "near_means_within_angstrom": 0.35}}, "in_the_top_angstrom_of_a_cell_of_the_bare_face": "2 F", "area_angstrom2": 110.7, "film_principal_strains": [0.0115, -0.0229], "angle_as_laid_between_film_shortest_in_plane_bond_and_face_shortest_repeat_degrees": 16.3, "k_mesh": [3, 2, 1], "electron_barrier_with_HSE06_edges_eV": 4.15, "ceramic_HSE06_gap_on_its_mesh_eV": 10.32, "barrier_range_over_the_middle_atoms_eV": 0.05, "barrier_definition": "The bulk's HSE06 conduction edge, lined up on the electrostatic potential at the slab's middle atoms, less the slab's r²SCAN+rVV10 Fermi level. The range is the span of those atoms' line-ups. That span is between single sites of a thin, relaxed slab, and isn't the mean's error. In 173 test designs the innermost atoms alone moved the mean by at most about 0.25 eV.", "bulk_HSE06_and_r2SCAN_edges_seconds_on_16_CPUs": 31, "crystals": ["YF₃ is indexed in Pnma, with a = 6.364 Å, b = 6.838 Å, c = 4.347 Å, as DFT relaxed it. It started from the Crystallography Open Database's entry 4124705, which PET-MAD relaxed first.", "CuPd is indexed in Pm-3m, with a = 2.966 Å, as DFT relaxed it. It started from the Crystallography Open Database's entry 9008813, which PET-MAD relaxed first."], "structure_relaxed_by_PET_MAD": {"cell_angstrom": [[8.694, 0.0, 0.0], [0.0, 12.729, 0.0], [0.0, 0.0, 32.519]], "elements": ["F", "F", "F", "F", "F", "F", "F", "F", "Y", "Y", "Y", "Y", "Y", "Y", "Y", "Y", "F", "F", "F", "F", "F", "F", "F", "F", "F", "F", "F", "F", "F", "F", "F", "F", "F", "F", "F", "F", "F", "F", "F", "F", "Y", "Y", "Y", "Y", "Y", "Y", "Y", "Y", "F", "F", "F", "F", "F", "F", "F", "F", "F", "F", "F", "F", "F", "F", "F", "F", "F", "F", "F", "F", "F", "F", "F", "F", "Y", "Y", "Y", "Y", "Y", "Y", "Y", "Y", "F", "F", "F", "F", "F", "F", "F", "F", "F", "F", "F", "F", "F", "F", "F", "F", "F", "F", "F", "F", "F", "F", "F", "F", "Y", "Y", "Y", "Y", "Y", "Y", "Y", "Y", "F", "F", "F", "F", "F", "F", "F", "F", "F", "F", "F", "F", "F", "F", "F", "F", "Pd", "Pd", "Pd", "Pd", "Pd", "Pd", "Pd", "Pd", "Pd", "Cu", "Cu", "Cu", "Cu", "Cu", "Cu", "Cu", "Cu", "Cu", "Pd", "Pd", "Pd", "Pd", "Pd", "Pd", "Pd", "Pd", "Pd", "Cu", "Cu", "Cu", "Cu", "Cu", "Cu", "Cu", "Cu", "Cu", "Pd", "Pd", "Pd", "Pd", "Pd", "Pd", "Pd", "Pd", "Pd", "Cu", "Cu", "Cu", "Cu", "Cu", "Cu", "Cu", "Cu", "Cu", "Pd", "Pd", "Pd", "Pd", "Pd", "Pd", "Pd", "Pd", "Pd", "Cu", "Cu", "Cu", "Cu", "Cu", "Cu", "Cu", "Cu", "Cu"], "positions_angstrom": [[3.74, 1.011, 5.5], [3.74, 7.376, 5.5], [8.087, 1.011, 5.5], [8.087, 7.376, 5.5], [2.777, 4.194, 5.5], [2.777, 10.558, 5.5], [7.124, 4.194, 5.5], [7.124, 10.558, 5.5], [3.997, 5.563, 6.757], [3.997, 11.927, 6.757], [8.344, 5.563, 6.757], [8.344, 11.927, 6.757], [2.52, 2.38, 6.757], [2.52, 8.745, 6.757], [6.867, 2.38, 6.757], [6.867, 8.745, 6.757], [0.452, 3.318, 6.714], [0.452, 9.683, 6.714], [4.799, 3.318, 6.714], [4.799, 9.683, 6.714], [1.718, 0.136, 6.714], [1.718, 6.5, 6.714], [6.065, 0.136, 6.714], [6.065, 6.5, 6.714], [2.73, 4.236, 8.074], [2.73, 10.6, 8.074], [7.076, 4.236, 8.074], [7.076, 10.6, 8.074], [3.788, 1.054, 8.074], [3.788, 7.418, 8.074], [8.135, 1.054, 8.074], [8.135, 7.418, 8.074], [1.644, 2.139, 8.891], [1.644, 8.503, 8.891], [5.991, 2.139, 8.891], [5.991, 8.503, 8.891], [0.527, 5.321, 8.892], [0.527, 11.685, 8.892], [4.874, 5.321, 8.892], [4.874, 11.685, 8.892], [0.281, 0.831, 10.19], [0.281, 7.196, 10.19], [4.628, 0.831, 10.19], [4.628, 7.196, 10.19], [1.89, 4.013, 10.19], [1.89, 10.378, 10.19], [6.237, 4.013, 10.19], [6.237, 10.378, 10.19], [3.969, 3.042, 10.198], [3.969, 9.407, 10.198], [8.316, 3.042, 10.198], [8.316, 9.407, 10.198], [2.55, 6.225, 10.198], [2.55, 12.589, 10.198], [6.897, 6.225, 10.198], [6.897, 12.589, 10.198], [0.514, 5.308, 11.468], [0.514, 11.672, 11.468], [4.861, 5.308, 11.468], [4.861, 11.672, 11.468], [1.66, 2.126, 11.468], [1.66, 8.49, 11.468], [6.007, 2.126, 11.468], [6.007, 8.49, 11.468], [3.843, 1.047, 12.382], [3.843, 7.408, 12.377], [8.189, 1.048, 12.378], [8.192, 7.408, 12.382], [2.68, 4.225, 12.382], [2.678, 10.592, 12.378], [7.027, 4.227, 12.383], [7.027, 10.59, 12.376], [4.084, 5.506, 13.623], [4.082, 11.875, 13.624], [8.432, 5.506, 13.63], [8.428, 11.876, 13.617], [2.439, 2.328, 13.629], [2.437, 8.689, 13.619], [6.783, 2.329, 13.627], [6.788, 8.689, 13.622], [0.377, 3.3, 13.656], [0.372, 9.663, 13.653], [4.721, 3.3, 13.655], [4.72, 9.664, 13.649], [1.804, 0.118, 13.654], [1.804, 6.477, 13.652], [6.151, 0.118, 13.652], [6.15, 6.479, 13.655], [2.713, 4.204, 14.97], [2.704, 10.566, 14.955], [7.058, 4.203, 14.97], [7.052, 10.574, 14.954], [3.816, 1.026, 14.967], [3.816, 7.383, 14.954], [8.165, 1.031, 14.956], [8.163, 7.38, 14.969], [1.628, 2.12, 15.812], [1.629, 8.468, 15.795], [5.97, 2.12, 15.807], [5.97, 8.481, 15.785], [0.56, 5.291, 15.812], [0.547, 11.666, 15.786], [4.9, 5.298, 15.808], [4.894, 11.66, 15.796], [0.302, 0.803, 17.074], [0.314, 7.158, 17.094], [4.658, 0.8, 17.092], [4.65, 7.174, 17.067], [1.877, 3.983, 17.104], [1.859, 10.349, 17.067], [6.216, 3.988, 17.098], [6.219, 10.351, 17.072], [3.92, 3.04, 17.19], [3.919, 9.396, 17.164], [8.27, 3.028, 17.193], [8.269, 9.394, 17.147], [2.596, 6.227, 17.182], [2.607, 12.569, 17.169], [6.968, 6.201, 17.181], [6.938, 12.592, 17.158], [0.589, 5.302, 18.389], [0.543, 11.693, 18.338], [4.912, 5.362, 18.381], [4.93, 11.667, 18.358], [1.612, 2.115, 18.389], [1.597, 8.53, 18.362], [5.945, 2.156, 18.376], [5.971, 8.493, 18.334], [12.841, 13.715, 20.736], [8.976, 12.314, 20.69], [13.803, 23.628, 20.708], [11.874, 16.564, 20.711], [7.999, 15.132, 20.721], [10.906, 19.383, 20.722], [7.051, 17.966, 20.707], [9.944, 22.199, 20.717], [14.784, 20.808, 20.697], [14.284, 15.84, 20.722], [10.432, 14.44, 20.629], [15.263, 13.004, 20.756], [13.323, 18.689, 20.657], [9.456, 17.26, 20.696], [12.363, 21.502, 20.75], [8.485, 20.091, 20.764], [11.392, 11.59, 20.74], [7.53, 22.931, 20.736], [14.77, 14.433, 22.826], [10.908, 13.052, 22.792], [7.042, 11.591, 22.834], [13.819, 17.284, 22.795], [9.938, 15.829, 22.782], [12.849, 20.065, 22.806], [8.979, 18.662, 22.822], [11.873, 22.916, 22.832], [8.019, 21.52, 22.833], [12.366, 15.165, 22.803], [8.487, 13.701, 22.788], [13.319, 12.303, 22.813], [11.389, 17.953, 22.8], [7.527, 16.552, 22.801], [10.43, 20.787, 22.81], [15.27, 19.408, 22.786], [9.47, 23.639, 22.788], [14.283, 22.204, 22.789], [12.848, 13.727, 24.922], [8.984, 12.312, 24.922], [13.814, 23.627, 24.922], [11.882, 16.555, 24.922], [8.018, 15.141, 24.922], [10.916, 19.384, 24.922], [7.052, 17.97, 24.922], [9.95, 22.212, 24.922], [14.78, 20.798, 24.922], [14.297, 15.848, 24.922], [10.433, 14.434, 24.922], [15.263, 13.019, 24.922], [13.331, 18.677, 24.922], [9.467, 17.262, 24.922], [12.365, 21.505, 24.922], [8.501, 20.091, 24.922], [11.399, 11.605, 24.922], [7.535, 22.92, 24.922], [14.78, 14.434, 27.019], [10.916, 13.02, 27.019], [7.052, 11.605, 27.019], [13.814, 17.262, 27.019], [9.95, 15.848, 27.019], [12.848, 20.091, 27.019], [8.984, 18.677, 27.019], [11.882, 22.92, 27.019], [8.018, 21.505, 27.019], [12.365, 15.141, 27.019], [8.501, 13.727, 27.019], [13.331, 12.312, 27.019], [11.399, 17.97, 27.019], [7.535, 16.555, 27.019], [10.433, 20.798, 27.019], [15.263, 19.384, 27.019], [9.467, 23.627, 27.019], [14.297, 22.212, 27.019]]}, "structure_relaxed_by_DFT": {"cell_angstrom": [[8.694, 0.0, 0.0], [0.0, 12.729, 0.0], [0.0, 0.0, 32.519]], "elements": ["F", "F", "F", "F", "F", "F", "F", "F", "Y", "Y", "Y", "Y", "Y", "Y", "Y", "Y", "F", "F", "F", "F", "F", "F", "F", "F", "F", "F", "F", "F", "F", "F", "F", "F", "F", "F", "F", "F", "F", "F", "F", "F", "Y", "Y", "Y", "Y", "Y", "Y", "Y", "Y", "F", "F", "F", "F", "F", "F", "F", "F", "F", "F", "F", "F", "F", "F", "F", "F", "F", "F", "F", "F", "F", "F", "F", "F", "Y", "Y", "Y", "Y", "Y", "Y", "Y", "Y", "F", "F", "F", "F", "F", "F", "F", "F", "F", "F", "F", "F", "F", "F", "F", "F", "F", "F", "F", "F", "F", "F", "F", "F", "Y", "Y", "Y", "Y", "Y", "Y", "Y", "Y", "F", "F", "F", "F", "F", "F", "F", "F", "F", "F", "F", "F", "F", "F", "F", "F", "Pd", "Pd", "Pd", "Pd", "Pd", "Pd", "Pd", "Pd", "Pd", "Cu", "Cu", "Cu", "Cu", "Cu", "Cu", "Cu", "Cu", "Cu", "Pd", "Pd", "Pd", "Pd", "Pd", "Pd", "Pd", "Pd", "Pd", "Cu", "Cu", "Cu", "Cu", "Cu", "Cu", "Cu", "Cu", "Cu", "Pd", "Pd", "Pd", "Pd", "Pd", "Pd", "Pd", "Pd", "Pd", "Cu", "Cu", "Cu", "Cu", "Cu", "Cu", "Cu", "Cu", "Cu", "Pd", "Pd", "Pd", "Pd", "Pd", "Pd", "Pd", "Pd", "Pd", "Cu", "Cu", "Cu", "Cu", "Cu", "Cu", "Cu", "Cu", "Cu"], "positions_angstrom": [[3.74, 1.011, 5.5], [3.74, 7.376, 5.5], [8.087, 1.011, 5.5], [8.087, 7.376, 5.5], [2.777, 4.194, 5.5], [2.777, 10.558, 5.5], [7.124, 4.194, 5.5], [7.124, 10.558, 5.5], [3.997, 5.563, 6.757], [3.997, 11.927, 6.757], [8.344, 5.563, 6.757], [8.344, 11.927, 6.757], [2.52, 2.38, 6.757], [2.52, 8.745, 6.757], [6.867, 2.38, 6.757], [6.867, 8.745, 6.757], [0.452, 3.318, 6.714], [0.452, 9.683, 6.714], [4.799, 3.318, 6.714], [4.799, 9.683, 6.714], [1.718, 0.136, 6.714], [1.718, 6.5, 6.714], [6.065, 0.136, 6.714], [6.065, 6.5, 6.714], [2.73, 4.236, 8.074], [2.73, 10.6, 8.074], [7.076, 4.236, 8.074], [7.076, 10.6, 8.074], [3.788, 1.054, 8.074], [3.788, 7.418, 8.074], [8.135, 1.054, 8.074], [8.135, 7.418, 8.074], [1.644, 2.139, 8.891], [1.644, 8.503, 8.891], [5.991, 2.139, 8.891], [5.991, 8.503, 8.891], [0.527, 5.321, 8.892], [0.527, 11.685, 8.892], [4.874, 5.321, 8.892], [4.874, 11.685, 8.892], [0.281, 0.831, 10.19], [0.281, 7.196, 10.19], [4.628, 0.831, 10.19], [4.628, 7.196, 10.19], [1.89, 4.013, 10.19], [1.89, 10.378, 10.19], [6.237, 4.013, 10.19], [6.237, 10.378, 10.19], [3.969, 3.042, 10.198], [3.969, 9.407, 10.198], [8.316, 3.042, 10.198], [8.316, 9.407, 10.198], [2.55, 6.225, 10.198], [2.55, 12.589, 10.198], [6.897, 6.225, 10.198], [6.897, 12.589, 10.198], [0.514, 5.308, 11.468], [0.514, 11.672, 11.468], [4.861, 5.308, 11.468], [4.861, 11.672, 11.468], [1.66, 2.126, 11.468], [1.66, 8.49, 11.468], [6.007, 2.126, 11.468], [6.007, 8.49, 11.468], [3.838, 1.057, 12.344], [3.837, 7.418, 12.34], [8.184, 1.057, 12.341], [8.185, 7.417, 12.342], [2.681, 4.236, 12.343], [2.68, 10.603, 12.341], [7.028, 4.237, 12.344], [7.029, 10.602, 12.338], [4.067, 5.527, 13.612], [4.068, 11.896, 13.614], [8.416, 5.527, 13.617], [8.414, 11.896, 13.608], [2.45, 2.347, 13.618], [2.449, 8.711, 13.61], [6.793, 2.348, 13.617], [6.799, 8.71, 13.609], [0.375, 3.317, 13.611], [0.374, 9.682, 13.606], [4.721, 3.318, 13.609], [4.721, 9.683, 13.604], [1.796, 0.138, 13.608], [1.796, 6.498, 13.607], [6.143, 0.137, 13.606], [6.142, 6.499, 13.608], [2.705, 4.221, 14.921], [2.704, 10.586, 14.914], [7.052, 4.221, 14.922], [7.05, 10.59, 14.909], [3.811, 1.042, 14.924], [3.81, 7.401, 14.911], [8.157, 1.043, 14.915], [8.16, 7.401, 14.919], [1.615, 2.127, 15.744], [1.617, 8.487, 15.731], [5.961, 2.129, 15.745], [5.958, 8.491, 15.72], [0.557, 5.304, 15.742], [0.551, 11.676, 15.727], [4.899, 5.307, 15.74], [4.9, 11.675, 15.732], [0.302, 0.808, 17.047], [0.315, 7.165, 17.053], [4.658, 0.806, 17.066], [4.652, 7.172, 17.036], [1.861, 3.983, 17.063], [1.855, 10.354, 17.041], [6.205, 3.993, 17.061], [6.208, 10.35, 17.034], [3.916, 3.044, 17.1], [3.915, 9.392, 17.092], [8.267, 3.034, 17.104], [8.264, 9.401, 17.076], [2.59, 6.226, 17.095], [2.599, 12.574, 17.097], [6.954, 6.209, 17.092], [6.932, 12.594, 17.094], [0.561, 5.304, 18.291], [0.524, 11.69, 18.254], [4.891, 5.353, 18.29], [4.896, 11.655, 18.26], [1.624, 2.114, 18.292], [1.607, 8.521, 18.269], [5.955, 2.163, 18.291], [5.987, 8.485, 18.243], [12.839, 13.717, 20.722], [8.982, 12.314, 20.665], [13.817, 23.646, 20.678], [11.888, 16.559, 20.703], [8.017, 15.151, 20.693], [10.931, 19.387, 20.703], [7.058, 17.95, 20.702], [9.953, 22.193, 20.692], [14.796, 20.802, 20.662], [14.293, 15.826, 20.7], [10.435, 14.446, 20.632], [15.269, 13.03, 20.725], [13.342, 18.674, 20.659], [9.474, 17.276, 20.677], [12.378, 21.512, 20.726], [8.501, 20.075, 20.757], [11.394, 11.592, 20.735], [7.54, 22.924, 20.735], [14.775, 14.431, 22.796], [10.908, 13.041, 22.771], [7.048, 11.604, 22.796], [13.823, 17.275, 22.771], [9.948, 15.838, 22.759], [12.856, 20.077, 22.774], [8.986, 18.656, 22.798], [11.878, 22.911, 22.799], [8.021, 21.514, 22.803], [12.368, 15.155, 22.784], [8.495, 13.713, 22.753], [13.323, 12.299, 22.786], [11.4, 17.963, 22.776], [7.534, 16.544, 22.78], [10.434, 20.787, 22.781], [15.271, 19.403, 22.758], [9.471, 23.634, 22.757], [14.294, 22.211, 22.75], [12.846, 13.724, 24.879], [8.982, 12.31, 24.879], [13.812, 23.625, 24.879], [11.88, 16.553, 24.879], [8.016, 15.139, 24.879], [10.914, 19.382, 24.879], [7.05, 17.967, 24.879], [9.948, 22.21, 24.879], [14.778, 20.796, 24.879], [14.294, 15.846, 24.879], [10.431, 14.432, 24.879], [15.26, 13.017, 24.879], [13.329, 18.674, 24.879], [9.465, 17.26, 24.879], [12.363, 21.503, 24.879], [8.499, 20.089, 24.879], [11.397, 11.603, 24.879], [7.533, 22.917, 24.879], [14.778, 14.432, 26.976], [10.914, 13.017, 26.976], [7.05, 11.603, 26.976], [13.812, 17.26, 26.976], [9.948, 15.846, 26.976], [12.846, 20.089, 26.976], [8.982, 18.674, 26.976], [11.88, 22.917, 26.976], [8.016, 21.503, 26.976], [12.363, 15.139, 26.977], [8.499, 13.724, 26.977], [13.329, 12.31, 26.977], [11.397, 17.967, 26.977], [7.533, 16.553, 26.977], [10.431, 20.796, 26.977], [15.26, 19.382, 26.977], [9.465, 23.624, 26.977], [14.295, 22.21, 26.977]]}, "run_times": ["search of a film's placings with PET-MAD (200 atoms): 121 s on 16 vCPUs (AMD EPYC).", "r²SCAN+rVV10 relaxation of a slab, 5 runs (72 to 200 atoms): 66 to 768 s each on 16 vCPUs (AMD EPYC, Intel Xeon).", "r²SCAN+rVV10 levels of a slab (200 atoms): 212 s on 16 vCPUs (Intel Xeon)."]}